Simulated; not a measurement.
{"formula": "Cu3PSe3S", "space_group": "Cm", "property": "point defect", "of": {"defect": "S vacancy"}, "method": {"name": "DD-RSH-CAM supercell at one k-point, with the atoms held where r²SCAN left them after a search in PBEsol, and corrected for its size", "program": "VASP 6.6.1, with our DFT code for the band gap and the permittivities, and pydefect 0.10.1 for the correction", "known_error": "Seven anion vacancies' levels were 0.2 eV from measured ones on average."}, "notes": ["Those differ slightly, which adds to the error of any difference between the runs, and can by itself fail a check.", "The remaining notes are on the crystal's structure and ground state.", "r²SCAN puts Cu's and Ag's filled d levels too high, so such a compound's gap is typically 0.6 to 1.1 eV too narrow, and can close."], "caution": "Some of these results are doubtful; see the notes after them.", "values": {"host_band_gap_eV": 1.3, "stable_charges": [0], "further_charges_may_be_stable": true, "transition_levels": []}, "structure": {"cell": {"a": 7.631, "b": 7.695, "c": 6.525, "beta": 125.21}, "sites": [["Cu", "2a", 0, 0, 0], ["Cu", "4b", 0.0215, 0.2646, 0.5257], ["P", "2a", 0.5215, 0, 0.0083], ["Se", "2a", 0.1551, 0, 0.7593], ["Se", "4b", 0.1388, 0.2603, 0.2568], ["S", "2a", 0.6315, 0, 0.7748]], "relaxed_in": "r²SCAN", "starting_structure": "a calculated one from the Open Quantum Materials Database"}, "ground_state": {"method": "r²SCAN", "program": "our DFT code", "energy_above_hull_meV_per_atom": 11, "magnetic_order": "none"}, "notes_on_the_results": {"notes": ["Charges from +2 to 0 were calculated, in a supercell of 48 atoms whose images lie 10.1 Å apart. There, at one mean-value k-point, away from Γ, VASP relaxed six defect structures with PBEsol, and then, with r²SCAN, the best at each charge that the defect held. A relaxation stops, often at its first step in the second functional, once it is predicted to gain under 4 meV more in the first or 8 meV in the second, and that gain is counted. One that runs out of steps may have up to 50 meV left. The size correction (after Kumagai and Oba) uses a static permittivity of 12.4 to 13.0 by axis, from our DFT code's perturbation theory with r²SCAN. That functional gives this crystal a direct gap of only 0.52 eV, so the permittivity is a rough one, from a coarse k-mesh that avoids the points of high symmetry.", "VASP then ran DD-RSH-CAM on one of the defect's structures and on the perfect cell, with the atoms held. Those are the states that were stable in r²SCAN or might become so, and the hybrid hasn't tested any other charge. The valence-band top is the perfect cell's highest level, moved by r²SCAN's step from its k-point to the true top, and the gap of 1.3 eV is DD-RSH-CAM's by our DFT code. DD-RSH-CAM's share of exact exchange falls from 100% at short range to 8% at long range, which is the inverse of the crystal's electronic permittivity, and is half way between at 0.4 Å. In our tests DD-RSH-CAM gives Cu₂O its measured gap, but makes those of CuCl, CuBr and CuI 0.5 to 0.8 eV too wide.", "The defect is neutral at every Fermi level, with no level found in the gap. No positive state was found to be stable in the gap. No negative state was found to be stable in the gap.", "Counting from the valence-band top, the study from r²SCAN's energies, in HSE06's gap of 1.1 eV, has no level in the gap.", "At a charge of 0, its nearest P (at first 2.12 Å away) moves about 0.2 Å inwards, and its 3 nearest Cu (at first 2.25 to 2.30 Å away) move about 0.75 Å outwards.", "No run was made at a negative charge, since the search stops where PBEsol shows no level of the defect's own for more electrons, so such a state isn't ruled out.", "The remaining notes are on the crystal's structure and ground state.", "The crystal lies 11 meV per atom above another structure of this formula, one from our own calculations in space group Pmn2_1."]}, "run_times": {"this_property": ["Our DFT code, r²SCAN DFPT permittivity and Born charges with their ground state (8 atoms, 245 k-points, further k-points of its own for the field's response): 1.8 min on 16 vCPUs (AMD EPYC).", "Our DFT code, RPA@r²SCAN dielectric matrix at one q-point with its ground state (8 atoms, 4 k-points, 653 empty bands, 150 eV screening cutoff): 22 s on 16 vCPUs (AMD EPYC).", "Our DFT code, DD-RSH-CAM single point (8 atoms, 100 k-points): 92 s on 16 vCPUs (AMD EPYC).", "Our DFT code, DD-RSH-CAM's screened stand-in single point with band energies (8 atoms, 100 k-points, bands at 3 k-points): 2.0 min on 16 vCPUs (AMD EPYC).", "Our DFT code, r²SCAN single point (8 atoms, 60 k-points): 7 s on 4 vCPUs (Intel Xeon 6975P-C).", "Our DFT code, HSE06 single point with band energies (8 atoms, 100 k-points, bands at 3 k-points): 86 s on 16 vCPUs (AMD EPYC).", "Our DFT code, r²SCAN single point with band energies (8 atoms, 128 k-points, bands at 4 k-points): 14 s on 4 vCPUs (AMD EPYC).", "Our DFT code, r²SCAN DFPT permittivity and Born charges with their ground state (8 atoms, 60 k-points): 2.8 min on 16 vCPUs (AMD EPYC).", "Our DFT code, r²SCAN DFPT Γ-point phonons with their ground state (8 atoms, 60 k-points): 11 min on 16 vCPUs (AMD EPYC).", "pydefect, finite-size charge corrections, 3 runs: 2 s each on 4 vCPUs (AMD EPYC), summing to 6 s.", "Its runs, timed or not, include those on the perfect crystal, and the semilocal search for the defect's structures."]}}